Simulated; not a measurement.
{"material": "amorphous Mn₆₀B₃₁P₉", "nominal_atomic_percent": {"B": 31.0, "Mn": 60.0, "P": 9.0}, "how_its_cells_were_made": "The learned potential PET-OMat-S 1.0 cooled 4 melts of about 100 atoms (starting temperature 2300 to 2500 K) at 63 to 69 K/ps, with its pressure corrected to DFT's, to 45% of their starting temperature, and then to 300 K in a few ps. VASP, in r²SCAN at one k-point, with collinear spin from a ferromagnetic start, then relaxed each glass's atoms and volume at 0 K. So fast a quench leaves more disorder than a real glass has, and the composition may really crystallise or unmix.", "cell": "Number 1 of 2. One cell's values scatter about the glass's.", "atoms_in_the_cell": {"B": 31, "Mn": 60, "P": 9}, "structure": {"method": "A learned potential's quench, relaxed in r²SCAN by VASP.", "cubic_cell_side_angstrom": 10.288, "positions_angstrom": {"B": [[4.02, 3.63, 3.77], [6.04, 3.55, 9.25], [5.26, 2.85, 4.85], [2.09, 0.06, 4.79], [2.83, 0.89, 3.43], [5.68, 5.53, 6.86], [7.21, 6.34, 6.55], [4.83, 8.93, 6.03], [4.96, 7.97, 3.03], [3.71, 5.53, 0.46], [7.47, 4.64, 1.92], [6.1, 8.93, 2.04], [8.7, 5.31, 6.34], [1.11, 3.42, 5.92], [3.57, 3.17, 8.5], [5.95, 0.26, 2.75], [6.53, 8.86, 9.1], [6.41, 0.16, 8.4], [1.62, 3.19, 0.3], [0.81, 4.38, 7.71], [10.27, 8.16, 3.49], [7.83, 4.96, 3.58], [3.19, 7.99, 2.38], [9.55, 5.16, 7.89], [0.66, 4.49, 2.91], [1.92, 3.55, 2.12], [9.06, 2.14, 4.84], [8.59, 3.81, 0.86], [7.71, 3.7, 9.74], [2.72, 6.93, 1.15], [2.8, 2.62, 3.2]], "Mn": [[6.71, 6.68, 2.64], [5.49, 0.73, 6.56], [0.48, 5.64, 6.07], [3.95, 7.1, 6.95], [5.94, 4.09, 3.12], [0.89, 6.45, 8.52], [2.26, 4.54, 9.23], [3.4, 8.21, 4.48], [8.4, 2.77, 2.86], [0.92, 8.38, 5.54], [8.44, 9.83, 8.76], [0.06, 3.11, 1.5], [9.4, 3.24, 6.75], [2.73, 4.53, 6.89], [4.9, 7.65, 0.76], [4.48, 4.84, 5.28], [9.41, 10.26, 4.09], [0.47, 0.91, 6.14], [6.82, 9.15, 4.25], [0.79, 2.12, 3.81], [9.61, 4.25, 4.49], [6.24, 6.89, 8.57], [1.41, 6.66, 3.3], [2.11, 4.3, 4.25], [8.78, 5.79, 9.95], [8.05, 0.87, 6.35], [8.83, 1.62, 0.22], [7.4, 4.71, 7.96], [5.75, 7.0, 5.11], [7.87, 0.14, 2.05], [7.65, 8.09, 0.49], [8.61, 6.91, 4.77], [1.54, 2.42, 7.98], [6.76, 8.75, 6.91], [6.54, 2.59, 0.97], [4.56, 5.02, 8.68], [6.82, 1.53, 4.31], [3.07, 2.19, 5.36], [4.08, 9.81, 2.2], [4.5, 9.29, 8.52], [8.91, 7.17, 7.5], [1.51, 5.27, 1.01], [6.03, 5.23, 0.43], [3.95, 5.86, 2.76], [9.33, 5.57, 2.17], [2.97, 9.86, 6.52], [4.67, 1.91, 2.7], [4.54, 0.11, 4.46], [3.17, 6.93, 9.38], [2.1, 1.48, 1.53], [3.83, 3.4, 0.6], [5.27, 3.27, 7.07], [1.54, 9.49, 2.92], [9.96, 3.6, 9.34], [7.08, 4.2, 5.44], [6.09, 10.26, 0.3], [2.45, 9.09, 0.33], [7.4, 2.09, 8.34], [5.11, 1.72, 9.07], [0.24, 7.67, 1.26]], "P": [[10.15, 0.87, 2.0], [9.0, 9.07, 6.17], [2.58, 6.26, 5.26], [3.56, 1.4, 7.61], [9.74, 1.46, 8.34], [3.92, 0.91, 0.41], [8.53, 8.29, 2.73], [9.68, 8.03, 9.48], [2.22, 8.46, 8.08]]}}, "density": {"method": "The volume that VASP's r²SCAN gave after the learned potential's quench.", "known_error": "Against 31 measured amorphous metals it was 3% high on average, and its root-mean-square error in a change was 9%.", "g_per_cm3": 5.96}}